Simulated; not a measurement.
{"formula": "MnSn5Se6", "space_group": "C2/m", "property": "relaxed structure and formation energy", "method": {"name": "r²SCAN+rVV10", "program": "dft", "known_error": "On compounds with a large volume per atom in our tests, it missed measured formation enthalpies by 0.06 eV per atom and volumes by 1.7% on average. Its competing phases and elements may have used one too. Put on one zero, their energies agreed within 0.13 meV per atom in nine of ten, but about one magnetic run in fifty ended in another state."}, "notes": ["A learned potential took the relaxation's first steps, and DFT finished it. No distortion of lower symmetry was looked for, except any that an order of spins or orbitals brings, so the crystal may be unstable against one.", "The values with spin–orbit coupling rest on a further run, with no atom moved and the spins started along c. All the others leave it out.", "The hull is built from a list of measured and predicted phases of these elements, in the same method. Most of those were relaxed by a learned potential and then loosely by DFT, which in a few left the potential's cell as it was.", "In our tests the cohesive energies of 22 transition metals missed by 0.4 eV per atom on average, and a compound carries its elements' errors in proportion.", "A label such as Sn1 counts that element's sites, in the structure's order.", "The formation energy is relative to antiferromagnetic δ-Mn (lower in r²SCAN+rVV10 than its usual form), grey Sn and trigonal Se.", "Our list of phases has no other structure of this formula, so none was compared.", "Its gap is called direct or indirect in the zone of the magnetic cell, which is twice as large as the crystal's primitive cell and folds its bands.", "r²SCAN+rVV10 can choose the wrong magnetic order, or give one to a crystal that really has none."], "caution": "Some of these results are doubtful; see the notes after them.", "values": {"formation_energy_eV_per_atom": -0.493, "energy_above_hull_meV_per_atom": 61, "cohesive_energy_eV_per_atom": 3.58, "band_gap_eV": 0.28, "gap_is_direct": false, "least_direct_gap_eV": 0.42, "density_g_per_cm3": 6.01, "volume_Å3_per_atom": 25.82, "magnetic_order": "antiferromagnetic", "kind_of_order_is_decided_in_this_method": true, "net_moment_μB_per_formula_unit": 0.0, "formation_energy_with_spin_orbit_eV_per_atom": -0.483, "band_gap_with_spin_orbit_eV": 0.24, "dimensions_of_bonding": 3, "is_polar": false, "nearest_neighbours_Å": {"Mn–Se": 2.74, "Sn–Se": 2.88}, "neighbours": {"Mn": "6 Se (4 at 2.74 and 2 at 2.85 Å) [MnSe₆ octahedron]", "Sn1": "6 Se (4 at 2.97 and 2 at 3.07 Å) [SnSe₆ octahedron, angles 81 to 99°]", "Sn2": "6 Se (2 at 2.92, 2 at 2.97 and 2 at 3.03 Å) [SnSe₆ octahedron, angles 83 to 95°]", "Sn3": "6 Se (2 at 2.88, 2 at 2.97 and 2 at 3.20 Å) [SnSe₆ octahedron, uneven bonds, angles 84 to 93°]", "Se1": "1 Mn at 2.85 Å and 5 Sn (2 at 2.88, 2 at 3.03 and 1 at 3.07 Å)", "Se2": "1 Mn at 2.74 Å and 5 Sn (1 at 2.92, 3 at 2.97 and 1 at 3.20 Å)"}, "lowest_mixture_of_other_formulas": [{"formula": "SnSe", "space_group": "Pnma", "share_of_atoms": 0.833, "formation_energy_eV_per_atom": -0.478, "structure_is_from": "the Materials Project"}, {"formula": "MnSe", "space_group": "P6_3/mmc", "share_of_atoms": 0.167, "formation_energy_eV_per_atom": -0.93, "structure_is_from": "the Materials Project"}], "energy_above_that_mixture_meV_per_atom": 61}, "structure": {"cell": {"a": 7.26, "b": 12.461, "c": 7.258, "beta": 109.3}, "sites": [["Mn", "2a", 0, 0, 0], ["Sn", "2d", 0, 0.5, 0.5], ["Sn", "4g", 0, 0.3294, 0], ["Sn", "4h", 0, 0.1628, 0.5], ["Se", "4i", 0.2331, 0, 0.7523], ["Se", "8j", 0.2316, 0.1549, 0.2314]], "relaxed_in": "r²SCAN+rVV10", "before_relaxation": {"source": "a calculated one from the Alexandria database", "space_group": "C2/m", "cell": {"a": 7.322, "b": 12.591, "c": 7.322, "beta": 109.41}, "sites": [["Mn", "2a", 0, 0, 0], ["Sn", "2d", 0, 0.5, 0.5], ["Sn", "4g", 0, 0.33, 0], ["Sn", "4h", 0, 0.1639, 0.5], ["Se", "4i", 0.2325, 0, 0.7548], ["Se", "8j", 0.2304, 0.1538, 0.2305]]}}, "notes_on_the_results": {"notes": ["Through its 6 Se, Mn shares edges with 12 Sn, and corners with 6 Sn. Through their 6 Se, Sn1 and Sn3 each share edges with 2 Mn and 10 Sn, and corners with 2 Mn and 4 Sn (Sn–Se–Sn 172 to 176°). Through its 6 Se, Sn2 shares edges with 3 Mn and 9 Sn, and corners with 6 Sn (Sn–Se–Sn 172 to 176°).", "The relaxed crystal is itself among the listed phases, one from Alexandria.", "Calculated moments can open a gap as narrow as this crystal's in one that is really a metal, as r²SCAN's do in TaSe₂, though a real gap may also be wider."]}, "run_times": {"relaxation_and_ground_state": ["The learned potential PET-OMat, first guess at the structure, which DFT may not use (12 atoms): 10 s on 4 vCPUs (AMD EPYC).", "r²SCAN+rVV10 single point (12 atoms, 32 k-points, spin-polarised): 17 s on 4 vCPUs (AMD EPYC).", "r²SCAN+rVV10 single point, 14 runs (spin-polarised): from 14 s (12 atoms, 192 k-points, light settings) to 36 s (24 atoms, 90 k-points, light settings) on 16 vCPUs (AMD EPYC), summing to 5.2 min.", "r²SCAN+rVV10 relaxation, 2 runs (12 atoms, spin-polarised): 20 s (5×5×5 k-mesh, 2 steps) and 28 s (4×4×4 k-mesh, 5 steps) on 16 vCPUs (AMD EPYC).", "r²SCAN+rVV10 single point with band energies, 5 runs (24 atoms, spin-polarised): from 18 s (24 k-points, bands at 9 k-points) to 75 s (144 k-points, bands at 72 k-points) on 16 vCPUs (AMD EPYC), summing to 4.0 min.", "r²SCAN+rVV10+SOC single point with band energies (24 atoms, 24 k-points, bands at 9 k-points): 6.5 min on 16 vCPUs (AMD EPYC).", "Together these used 4.4 vCPU-hours."]}}